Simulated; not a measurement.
{"formula": "MnSO4·4H2O", "space_group": "P2_1/c", "property": "a calculation that gave no result", "of": {"calculation": "magnetocrystalline anisotropy", "settings": {"functional": "r2SCAN", "self-consistent": false}}, "method": {"name": "magnetocrystalline anisotropy, for the crystal as relaxed in r²SCAN+U+rVV10 (U = 1.7 eV on Mn)", "program": "dft"}, "notes": ["The remaining notes are on the crystal's structure and ground state.", "In our tests on oxides of divalent Mn or Ni, the gap in r²SCAN with a U was mostly too narrow, by up to 1.8 eV.", "r²SCAN+U+rVV10 can choose the wrong magnetic order, or give one to a crystal that really has none."], "caution": "The crystal's structure or ground state is in some doubt; see the notes after the results.", "structure": {"cell": {"a": 5.823, "b": 13.711, "c": 9.819, "beta": 125.92}, "sites": [["Mn", "4e", 0.1517, 0.103, 0.2161], ["H", "4e", -0.0429, 0.235, 0.7845], ["H", "4e", 0.0979, 0.0872, 0.4792], ["H", "4e", 0.1311, 0.1902, 0.7235], ["H", "4e", 0.1346, 0.5197, 0.1674], ["H", "4e", 0.4202, 0.1034, 0.0499], ["H", "4e", 0.3577, 0.597, 0.9399], ["H", "4e", 0.33, 0.6833, 0.0348], ["H", "4e", 0.4791, 0.1976, 0.1549], ["S", "4e", 0.3833, 0.6094, 0.6779], ["O", "4e", 0.0171, 0.5774, 0.1422], ["O", "4e", 0.0241, 0.2479, 0.7156], ["O", "4e", 0.2464, 0.5523, 0.7411], ["O", "4e", 0.2788, 0.5743, 0.5079], ["O", "4e", 0.3187, 0.7136, 0.675], ["O", "4e", 0.3039, 0.0943, 0.7077], ["O", "4e", 0.3342, 0.1488, 0.0835], ["O", "4e", 0.4285, 0.6224, 0.0512]], "relaxed_in": "r²SCAN+U+rVV10 (U = 1.7 eV on Mn)", "starting_structure": "a measured one from the Crystallography Open Database"}, "ground_state": {"method": "r²SCAN+U+rVV10", "program": "dft", "energy_above_hull_meV_per_atom": 1, "magnetic_order": "antiferromagnetic", "kind_of_order_is_decided_in_this_method": false}, "notes_on_the_results": {"notes": ["The anisotropy is not settled, since the spins' response to spin–orbit coupling comes out unstable. An unstable response may be the method's fault, or the calculated collinear order may be no minimum.", "The remaining notes are on the crystal's structure and ground state.", "The magnetic order is undecided, since the lowest states are too close to rank with confidence.", "The gap depends on the order: in r²SCAN+U+rVV10 and on the same k-points, another state, with a net moment of 2.5 μB per formula unit, has a gap that is 0.09 eV narrower."]}, "run_times": {"this_calculation": ["r²SCAN single point with force-theorem magnetic anisotropy, stopped by an error, 3 runs (72 atoms, 18 k-points, spin-polarised): 4.8 to 8.0 min each on 16 vCPUs (Intel Xeon), summing to 19 min."]}}